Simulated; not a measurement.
{"formula": "Ca2MnPd3Ge4", "space_group": "P-4m2", "property": "magnetocrystalline anisotropy and orbital moments", "method": {"name": "r²SCAN with spin–orbit coupling, in the projected form, by second variation, summed by tetrahedra", "program": "dft", "known_error": "On 20 ferromagnetic metals in our tests, given their measured structures and orders, it had the measured easy direction for 16 and the anisotropy constant within a factor of two for 10, but another order can reverse its sign. r²SCAN has no unique form for spins that can tilt. On 60 random magnets with small cells, in the DFT code but with smearing, older PAW data and coarser k-meshes, the spin–orbit part in its multicollinear form, which we trust less, differed from the projected form's by a median of 21%, and had the other sign for 6. In the projected form, second variation came within 10% of self-consistent runs for 56 of the 58 of those that had both."}, "notes": ["The anisotropy is for 0 K, and includes the dipolar energy. We haven't tested the orbital moments against measurements.", "An element's sites are numbered as they come in the structure.", "The remaining notes are on the crystal's structure and ground state.", "r²SCAN can give a metal moments that are too large, or that the real one lacks, and can choose the wrong order."], "caution": "Some of these results are doubtful; see the notes after them.", "values": {"anisotropy_constant_MJ_per_m3": 0.084, "anisotropy_energy_meV_per_magnetic_atom": 0.099, "easy_axis": "c", "direction_is_clear_of_the_k_point_error": false, "spin_magnetisation_T": 0.21, "orbital_moments_μB": {"spins along c": {"Mn": 0.009, "Pd1": 0.004}, "spins along a": {"Mn": 0.011, "Pd1": 0.004}}}, "structure": {"cell": {"a": 4.214, "c": 10.614}, "sites": [["Ca", "2g", 0, 0.5, 0.2509], ["Mn", "1a", 0, 0, 0], ["Pd", "1b", 0.5, 0.5, 0], ["Pd", "2g", 0, 0.5, 0.6309], ["Ge", "1c", 0.5, 0.5, 0.5], ["Ge", "1d", 0, 0, 0.5], ["Ge", "2g", 0, 0.5, 0.8661]], "relaxed_in": "r²SCAN", "starting_structure": "a calculated one from the Alexandria database"}, "ground_state": {"method": "r²SCAN", "program": "dft", "energy_above_hull_meV_per_atom": 53, "magnetic_order": "ferromagnetic", "kind_of_order_is_decided_in_this_method": false}, "notes_on_the_results": {"notes": ["Spin–orbit coupling is added to the collinear state by second variation. In r²SCAN the spin moments within atomic spheres are Mn 3.71, Ge3 −0.11 μB.", "The easy axis comes out as c. Spins at right angles to it, along a, cost 0.099 meV per magnetic atom more, so K = 0.084 MJ/m³, to within about 0.095 from the k-points and how they are summed. K is too near its error, so which direction is easier isn't settled.", "In meV per magnetic atom, the energy along a less that along c is made of +0.130 from spin–orbit coupling in second variation with smearing, +0.009 from removing the smearing and −0.041 from the dipolar fields between the atoms (without a sample's shape). Half the change in each element's spin–orbit energy is Ca +0.002, Mn +0.081, Pd +0.130, Ge −0.086. That splits what two elements cause together equally between them, and would add up to the first part if second order were exact.", "Orbital moments are means over a site's atoms, projected on orthogonalised (Löwdin) atomic orbitals, in second variation, and positive where parallel to the atom's spin.", "The anisotropy field 2|K|/M would be 1.01 T and the hardness 1.56, but no field, magnetic hardness or energy product is given as a value, since K's sign isn't settled.", "The dipolar part is summed over the spin density of the run without spin–orbit coupling. It leaves out each atom's field on itself, taking an atom to be all the points that lie nearest to it. With touching spheres as the atoms, it would be −0.039 meV per magnetic atom, in place of −0.041.", "In its projected form, r²SCAN sees the spin density only along the direction that is being tested, so a tilt of the spins away from that direction has no exchange field.", "The finest k-mesh has 5,400 points. The directions' energies are summed on it by tetrahedra, which have no smearing but converge more slowly with the k-mesh. The density, the spin and orbital moments and the elements' shares have a Gaussian smearing of 0.1 eV. The PAW data and the cutoff, of 528 eV, are the defaults of the DFT code.", "The remaining notes are on the crystal's structure and ground state.", "The magnetic order is undecided, since the lowest states are too close to rank with confidence."]}, "run_times": {"this_property": ["r²SCAN single point (10 atoms, 200 k-points, spin-polarised): 62 s on 4 vCPUs (Intel Xeon).", "NumPy and SciPy, dipolar sum over the spin density: 13 s on 4 vCPUs (Intel Xeon).", "r²SCAN single point with force-theorem magnetic anisotropy, continued from the converged state, 2 runs (10 atoms, 200 k-points, spin-polarised): 12 min (1,600-point k-mesh for the non-self-consistent bands) and 24 min (5,400-point k-mesh for the non-self-consistent bands) on 4 vCPUs (Intel Xeon).", "Together these used 2.5 vCPU-hours."]}}